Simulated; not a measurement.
{"material": "amorphous Si₀.₆La₀.₄O₁.₈ on Si", "family": "amorphous insulators on silicon, germanium and other cubic channels", "design": {"channel": "Si", "host": "Si", "guest": "La", "share": 0.4, "nitrogen": 0}, "what": "one cell of amorphous Si₀.₆La₀.₄O₁.₈", "formula": "La16O72Si24", "method": "Quenched from the melt with the learned potential PET-MAD, which also gave the vibrations, and relaxed with its cell in r²SCAN (our DFT code). The gap with vibrations is from one snapshot, so its difference from the gap at rest is noisy. A gap is at Γ. It passes over one filled level for every 20 anions, and up to as many empty ones that are spread over fewer than ten atoms. The optical permittivity is from r²SCAN in VASP.", "check_against_measurements": {"summary": "This method failed its check, against internal photoemission from one group on 12 channels and photoemission from seven groups on silicon. Between channels, a change in the insulator's conduction edge over the channel's valence edge was 0.68 eV off (root mean square), where 0.5 was allowed and predicting no change gives 0.70. A change of insulator was 0.69 eV off for electrons, against 0.64, and 0.87 for holes, against 0.92. Without silica, both were about twice as far off as predicting no change. Against internal photoemission, the conduction edges of insulators other than silica lay 0.5 eV too low on silicon, on average, and 0.5 eV too high on germanium. Barriers for holes were 0.7 eV too high on average, and Al₂O₃'s and HfO₂'s on silicon 0.9 to 2.3 eV too high. Nine of the alloy channels weren't compared, SiGe among them. The channel's gap, which the barrier for electrons subtracts, is unchecked, as are the density, the permittivity and the bonds.", "properties": {}}, "caveats": ["By our own rule, a cell is partly crystallised if its cations' strongest Bragg peak is over half a perfect crystal's. Glassy ones have 0.15 to 0.4 of it, and some lie between.", "The hybrid's gaps of these glasses can miss those of real films by about 2 eV either way. Silica's is 9.9 eV against a measured 8.9 (Afanas'ev and Stesmans, 2000)."], "quench_ps": 13.8, "partly_crystallised": false, "density_g_cm3": 4.095, "optical_permittivity_zz": 2.964, "gap_ev": {"r2scan": 4.725, "hse06": 5.968, "dielectric_dependent_pbe0": 7.557, "dielectric_dependent_pbe0_with_vibrations": 7.269}, "cations": {"La": {"anions_around": 7.25, "median_bond_angstrom": 2.502}, "Si": {"anions_around": 4.0, "median_bond_angstrom": 1.628}}, "largest_force_left_ev_angstrom": 0.033, "structure_from_learned_potential": {"lattice_angstrom": [[11.798, 0.0, 0.0], [0.0, 11.798, 0.0], [0.0, 0.0, 11.798]], "sites_fractional": [["O", 0.8997, 0.7903, 0.6867], ["O", 0.4, 0.8735, 0.5785], ["O", 0.1491, 0.5908, 0.0392], ["Si", 0.3615, 0.6784, 0.3482], ["La", 0.8694, 0.776, 0.8839], ["O", 0.9024, 0.5766, 0.86], ["O", 0.8515, 0.8508, 0.2232], ["Si", 0.7653, 0.7395, 0.2099], ["La", 0.6132, 0.7749, 0.4563], ["O", 0.5683, 0.2129, 0.7561], ["La", 0.23, 0.9763, 0.0716], ["O", 0.9647, 0.7531, 0.0585], ["O", 0.2338, 0.6777, 0.3949], ["La", 0.647, 0.0614, 0.8727], ["La", 0.0164, 0.9015, 0.5297], ["La", 0.9997, 0.238, 0.6617], ["Si", 0.1417, 0.6317, 0.4854], ["O", 0.1476, 0.6384, 0.818], ["Si", 0.2972, 0.2272, 0.1089], ["O", 0.4164, 0.3469, 0.8693], ["O", 0.2215, 0.8, 0.9521], ["O", 0.0436, 0.483, 0.7004], ["Si", 0.6115, 0.2894, 0.3926], ["Si", 0.9397, 0.0447, 0.9538], ["O", 0.515, 0.3926, 0.3792], ["O", 0.8371, 0.6312, 0.2478], ["O", 0.0046, 0.9422, 0.8792], ["La", 0.7244, 0.042, 0.2178], ["O", 0.622, 0.2202, 0.2766], ["O", 0.4005, 0.3156, 0.1298], ["O", 0.5643, 0.5446, 0.0626], ["O", 0.8439, 0.1, 0.8793], ["O", 0.1382, 0.8675, 0.6961], ["O", 0.3897, 0.0605, 0.6944], ["O", 0.718, 0.0158, 0.42], ["Si", 0.9583, 0.8678, 0.1337], ["Si", 0.6204, 0.7542, 0.7842], ["O", 0.2409, 0.4572, 0.274], ["O", 0.1807, 0.3041, 0.0698], ["O", 0.5958, 0.2422, 0.9668], ["O", 0.6866, 0.7137, 0.6668], ["La", 0.3294, 0.865, 0.7884], ["O", 0.4632, 0.9482, 0.9145], ["O", 0.0364, 0.7154, 0.486], ["O", 0.6181, 0.9774, 0.0668], ["O", 0.5883, 0.1958, 0.495], ["Si", 0.4532, 0.0077, 0.5907], ["Si", 0.0927, 0.9721, 0.7713], ["O", 0.0077, 0.4748, 0.2595], ["O", 0.4075, 0.0321, 0.4579], ["Si", 0.6789, 0.0889, 0.5279], ["O", 0.2089, 0.9384, 0.4481], ["O", 0.31, 0.1486, 0.9971], ["O", 0.9315, 0.3222, 0.484], ["O", 0.6116, 0.4194, 0.8158], ["La", 0.6053, 0.3511, 0.1241], ["La", 0.4443, 0.53, 0.7727], ["O", 0.4897, 0.7437, 0.7524], ["La", 0.6915, 0.3367, 0.646], ["O", 0.769, 0.1442, 0.6121], ["O", 0.0234, 0.119, 0.4392], ["Si", 0.2108, 0.6636, 0.9396], ["O", 0.1901, 0.2189, 0.6069], ["O", 0.8865, 0.963, 0.0535], ["O", 0.5247, 0.7694, 0.0334], ["O", 0.388, 0.6457, 0.2233], ["O", 0.7337, 0.708, 0.0746], ["O", 0.5901, 0.9996, 0.5976], ["O", 0.403, 0.9288, 0.1331], ["O", 0.3386, 0.6114, 0.9264], ["Si", 0.3387, 0.9048, 0.4536], ["Si", 0.6099, 0.6647, 0.0197], ["Si", 0.8188, 0.7066, 0.6178], ["Si", 0.0734, 0.2573, 0.9944], ["O", 0.2029, 0.6196, 0.6082], ["O", 0.2004, 0.027, 0.8352], ["La", 0.2822, 0.2174, 0.7909], ["Si", 0.1663, 0.5438, 0.7189], ["O", 0.9119, 0.2294, 0.2699], ["La", 0.2285, 0.1541, 0.4247], ["O", 0.0166, 0.0433, 0.6828], ["La", 0.8509, 0.513, 0.4039], ["O", 0.1054, 0.3009, 0.3532], ["O", 0.1006, 0.5044, 0.449], ["O", 0.2636, 0.453, 0.7399], ["La", 0.331, 0.5059, 0.1078], ["Si", 0.5, 0.9062, 0.0424], ["O", 0.7194, 0.3596, 0.4372], ["Si", 0.8663, 0.2867, 0.1505], ["O", 0.5336, 0.469, 0.5904], ["O", 0.6467, 0.6578, 0.8828], ["O", 0.8514, 0.5708, 0.6337], ["O", 0.7804, 0.1927, 0.1036], ["O", 0.0913, 0.2724, 0.8608], ["O", 0.8057, 0.7398, 0.4871], ["O", 0.9653, 0.3233, 0.0558], ["Si", 0.9824, 0.2399, 0.3885], ["O", 0.3986, 0.8146, 0.37], ["O", 0.6549, 0.7852, 0.2738], ["O", 0.0714, 0.9176, 0.1821], ["Si", 0.9134, 0.5035, 0.7449], ["Si", 0.5365, 0.5076, 0.4595], ["La", 0.9539, 0.548, 0.0884], ["O", 0.2625, 0.1479, 0.2162], ["O", 0.8013, 0.406, 0.1688], ["O", 0.0393, 0.1216, 0.0139], ["Si", 0.546, 0.3056, 0.8564], ["O", 0.8614, 0.3779, 0.741], ["O", 0.4419, 0.6104, 0.4409], ["O", 0.688, 0.865, 0.8268], ["O", 0.6511, 0.5774, 0.4285], ["Si", 0.1211, 0.4383, 0.3273]]}, "structure_after_r2scan": {"lattice_angstrom": [[12.058, -0.33, 0.018], [-0.33, 11.494, -0.083], [0.018, -0.083, 11.856]], "sites_fractional": [["O", 0.9068, 0.78, 0.6999], ["O", 0.3842, 0.8873, 0.5871], ["O", 0.1513, 0.5955, 0.0396], ["Si", 0.3694, 0.6803, 0.3569], ["La", 0.8601, 0.7698, 0.8908], ["O", 0.9035, 0.5694, 0.8652], ["O", 0.8537, 0.854, 0.2224], ["Si", 0.7628, 0.7391, 0.2126], ["La", 0.6229, 0.789, 0.4655], ["O", 0.5956, 0.2104, 0.7703], ["La", 0.231, 0.9778, 0.0759], ["O", 0.9593, 0.7463, 0.061], ["O", 0.2427, 0.6744, 0.4018], ["La", 0.6734, 0.0807, 0.9052], ["La", 0.0205, 0.8756, 0.5261], ["La", 0.9811, 0.2219, 0.651], ["Si", 0.1516, 0.6128, 0.486], ["O", 0.144, 0.6347, 0.8194], ["Si", 0.2935, 0.2352, 0.1039], ["O", 0.4204, 0.3377, 0.8489], ["O", 0.2233, 0.8068, 0.9483], ["O", 0.0379, 0.4829, 0.6952], ["Si", 0.6217, 0.2934, 0.3956], ["Si", 0.953, 0.0373, 0.9443], ["O", 0.5277, 0.3939, 0.3771], ["O", 0.8264, 0.6268, 0.2472], ["O", 0.01, 0.9308, 0.8715], ["La", 0.7258, 0.0368, 0.2302], ["O", 0.6334, 0.2215, 0.2801], ["O", 0.3975, 0.329, 0.1244], ["O", 0.5545, 0.5473, 0.061], ["O", 0.8681, 0.101, 0.8697], ["O", 0.14, 0.8542, 0.6865], ["O", 0.3931, 0.0867, 0.6959], ["O", 0.7063, 0.0053, 0.4289], ["Si", 0.9569, 0.8684, 0.1308], ["Si", 0.6204, 0.7674, 0.7869], ["O", 0.2332, 0.4544, 0.258], ["O", 0.1832, 0.3109, 0.0619], ["O", 0.5893, 0.2622, 0.9767], ["O", 0.6898, 0.7189, 0.6742], ["La", 0.337, 0.879, 0.7939], ["O", 0.4683, 0.9555, 0.9224], ["O", 0.0367, 0.6768, 0.4788], ["O", 0.6146, 0.9821, 0.0822], ["O", 0.5941, 0.1986, 0.4975], ["Si", 0.4469, 0.0242, 0.5936], ["Si", 0.0936, 0.9595, 0.7601], ["O", 0.0094, 0.4854, 0.2697], ["O", 0.4008, 0.0453, 0.4622], ["Si", 0.6751, 0.0893, 0.5334], ["O", 0.2084, 0.9314, 0.4404], ["O", 0.3043, 0.1513, 0.9944], ["O", 0.9311, 0.3149, 0.4718], ["O", 0.6088, 0.4317, 0.8135], ["La", 0.5966, 0.3644, 0.1374], ["La", 0.443, 0.5312, 0.7687], ["O", 0.494, 0.7551, 0.748], ["La", 0.6917, 0.3475, 0.6498], ["O", 0.7714, 0.1479, 0.6095], ["O", 0.008, 0.1056, 0.4268], ["Si", 0.2107, 0.6663, 0.936], ["O", 0.1738, 0.2156, 0.5953], ["O", 0.8906, 0.9538, 0.0407], ["O", 0.5188, 0.7724, 0.0392], ["O", 0.3952, 0.651, 0.2314], ["O", 0.7251, 0.7142, 0.0784], ["O", 0.5792, 0.0025, 0.5986], ["O", 0.3986, 0.9304, 0.1374], ["O", 0.3353, 0.6188, 0.9181], ["Si", 0.3359, 0.9099, 0.4579], ["Si", 0.6031, 0.6722, 0.0212], ["Si", 0.8178, 0.7031, 0.6284], ["Si", 0.0753, 0.2566, 0.9914], ["O", 0.2063, 0.6163, 0.6107], ["O", 0.1981, 0.0279, 0.82], ["La", 0.2657, 0.2264, 0.78], ["Si", 0.1631, 0.5402, 0.7196], ["O", 0.8928, 0.213, 0.2607], ["La", 0.2134, 0.1521, 0.4184], ["O", 0.0167, 0.025, 0.6718], ["La", 0.8642, 0.5266, 0.4114], ["O", 0.0914, 0.2879, 0.3276], ["O", 0.1279, 0.4767, 0.4513], ["O", 0.2557, 0.4493, 0.7425], ["La", 0.3305, 0.5193, 0.1043], ["Si", 0.496, 0.9117, 0.0495], ["O", 0.7259, 0.3712, 0.443], ["Si", 0.8594, 0.2732, 0.1378], ["O", 0.5291, 0.4658, 0.5907], ["O", 0.6388, 0.6681, 0.8852], ["O", 0.8415, 0.5623, 0.6429], ["O", 0.7784, 0.1717, 0.0844], ["O", 0.0839, 0.2749, 0.8584], ["O", 0.82, 0.7455, 0.4997], ["O", 0.969, 0.3136, 0.0581], ["Si", 0.9717, 0.2279, 0.3754], ["O", 0.4071, 0.8209, 0.3833], ["O", 0.6617, 0.7907, 0.2815], ["O", 0.0684, 0.9223, 0.1801], ["Si", 0.9137, 0.4976, 0.7483], ["Si", 0.5414, 0.5118, 0.4633], ["La", 0.9602, 0.5425, 0.0907], ["O", 0.2599, 0.1553, 0.2121], ["O", 0.8019, 0.3955, 0.1533], ["O", 0.0503, 0.1149, 0.0116], ["Si", 0.5496, 0.3091, 0.8563], ["O", 0.8607, 0.3664, 0.7439], ["O", 0.4478, 0.6103, 0.4443], ["O", 0.692, 0.8799, 0.8328], ["O", 0.6554, 0.5892, 0.4419], ["Si", 0.12, 0.4301, 0.3199]]}, "run_times": ["r²SCAN and HSE06 on the channel's crystal in our DFT code (8 atoms): 26 s on 16 vCPUs (Intel Xeon).", "melt, quench and vibrations of the glass with PET-MAD, 6 runs (112 atoms): 1,949 to 2,708 s each on 4 vCPUs (AMD EPYC).", "r²SCAN relaxation of the glass in our DFT code, 6 runs (112 atoms): 209 to 543 s each on 16 vCPUs (AMD EPYC).", "levels of the glass in our DFT code, once with HSE06 and twice with dielectric-dependent PBE0, 6 runs (112 atoms): 307 to 638 s each on 16 vCPUs (AMD EPYC).", "melt and quench of the insulator on the channel with PET-MAD, 10 runs (216 atoms): 477 to 1,360 s each on 16 vCPUs (AMD EPYC, Intel Xeon).", "r²SCAN relaxation of the stack in our DFT code, 10 runs (216 atoms): 111 to 256 s each on 16 vCPUs (AMD EPYC, Intel Xeon)."]}